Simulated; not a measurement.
{"formula": "MgV4O4(PO4)4", "space_group": "P-1", "property": "magnetic ordering temperature, exchange couplings and magnons", "method": {"name": "r²SCAN+U (U = 1 eV on V) fit to collinear orders' energies, with a classical Monte Carlo", "program": "The DFT code and UppASD 6.0.2", "known_error": "On oxides and fluorides with a U it was mostly too low, and came within a quarter of the measured ordering temperature for 7 of 9 in our first test but only 1 of 11 in a second, where it gave 0.1 to 2 times the measured one, and it was far too high for a ferromagnetic iodide."}, "notes": ["These values belong to the calculated collinear order, which may well not be the real one, and another order would have others.", "The couplings are from the energies of collinear orders, with the relaxed crystal held. 23 runs were made, in cells of up to 58 atoms. The k-meshes have 32 to 64 points.", "The Curie–Weiss temperature is much rougher than an ordering temperature, and can have the wrong sign where couplings compete.", "A coupling's neighbours are the number of such pairs that an atom of its first site has, on average.", "With the same couplings, quantum spins S would have mean-field and Curie–Weiss temperatures (S + 1)/S times as large as these classical ones.", "With a U the couplings and magnons may still be too strong. Classical spins order too low, which can hide that in the temperature.", "An element's sites are numbered as they come in the structure.", "The remaining notes are on the crystal's structure and ground state.", "r²SCAN+U can choose the wrong magnetic order, or give one to a crystal that really has none.", "A U can give moments to a compound with one d electron that really has none, as it does the metal SrVO₃, and VO₂, whose ions really pair."], "caution": "The crystal's structure or ground state is in some doubt; see the notes after the results.", "values": {"curie_temperature_K": 14, "mean_field_temperature_K": 35, "curie_weiss_temperature_K": 35, "model_keeps_the_order": true, "magnon_bandwidth_meV": 30, "spin_wave_stiffness_meV_Å2": 33, "exchange_stiffness_pJ_per_m": 0.08, "mean_spins_with_what_they_induce_μB": {"V3": 1.0}, "chief_couplings": [{"pair": "V3–V3", "distance_Å": 4.75, "neighbours": 1, "J_meV": 0.61}, {"pair": "V3–V3", "distance_Å": 5.15, "neighbours": 2, "J_meV": 0.33}, {"pair": "V3–V3", "distance_Å": 5.58, "neighbours": 1, "J_meV": 0.03}, {"pair": "V3–V3", "distance_Å": 6.46, "neighbours": 1, "J_meV": 0.43}, {"pair": "V3–V3", "distance_Å": 6.81, "neighbours": 1, "J_meV": 5.57}, {"pair": "V3–V3", "distance_Å": 7.09, "neighbours": 1, "J_meV": 0.06}, {"pair": "V3–V3", "distance_Å": 7.23, "neighbours": 3, "J_meV": 0.24}, {"pair": "V3–V3", "distance_Å": 7.27, "neighbours": 1, "J_meV": 0.02}, {"pair": "V3–V3", "distance_Å": 7.32, "neighbours": 2, "J_meV": 0.42}]}, "structure": {"cell": {"a": 5.15, "b": 7.225, "c": 10.042, "alpha": 99.47, "beta": 104.2, "gamma": 109.72}, "sites": [["Mg", "1a", 0, 0, 0], ["V", "1b", 0, 0, 0.5], ["V", "1c", 0, 0.5, 0], ["V", "2i", 0.2123, 0.2712, 0.2709], ["P", "2i", 0.1399, 0.4408, 0.7076], ["P", "2i", 0.4606, 0.0566, 0.7951], ["O", "2i", 0.0187, 0.785, 0.375], ["O", "2i", 0.0449, 0.4444, 0.3446], ["O", "2i", 0.1023, 0.3192, 0.0818], ["O", "2i", 0.1949, 0.4587, 0.8674], ["O", "2i", 0.1937, 0.9793, 0.8447], ["O", "2i", 0.2109, 0.1686, 0.4153], ["O", "2i", 0.351, 0.0682, 0.1727], ["O", "2i", 0.3503, 0.027, 0.6332], ["O", "2i", 0.3547, 0.718, 0.1279], ["O", "2i", 0.4287, 0.5198, 0.6766]], "relaxed_in": "r²SCAN+U (U = 1 eV on V)", "starting_structure": "a calculated one from the Alexandria database"}, "ground_state": {"method": "r²SCAN+U", "program": "dft", "energy_above_hull_meV_per_atom": 62, "magnetic_order": "ferromagnetic", "kind_of_order_is_decided_in_this_method": false}, "notes_on_the_results": {"notes": ["They are fitted to E = −Σ J e·e over pairs of unit vectors, so a positive J favours parallel spins. There are 11 couplings, out to 7.5 Å, which take in those of longer bonds. Of the couplings, 1 is too small to tell from none, and taken as none. The fit misses the energies by 0.02 meV per spin, where those energies span 7.6 meV per spin.", "All of one atom's couplings add up to: V3 +8.93 meV.", "In the model this order is stable against every small turn, so no spiral, canting or other order lies lower.", "The magnons are from linear spin-wave theory without anisotropy. Their stiffness is the geometric mean of three principal values that run from 8.7 to 110 meV Å².", "The remaining notes are on the crystal's structure and ground state.", "The magnetic order is undecided, since the lowest states are too close to rank with confidence."]}, "run_times": {"this_property": ["r²SCAN+U single point, 23 runs (spin-polarised): from 25 s (29 atoms, 64 k-points) to 90 s (58 atoms, 36 k-points) on 16 vCPUs, summing to 22 min.", "UppASD, classical Heisenberg Monte Carlo temperature scan with the model's ground state and spin waves (2 spins and 13 couplings per cell, supercells of some thousands of spins): 38 s on 16 vCPUs (AMD EPYC).", "Together these used 6.1 vCPU-hours."]}}